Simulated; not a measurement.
{"formula": "Cs2Sb2OF10", "space_group": "P2/c", "property": "band gap under pressure", "method": {"name": "r²SCAN, from cells of slightly less and more volume with the shape and atoms relaxed, at 0 K", "program": "dft", "known_error": "In our tests of r²SCAN on nine mostly stiff crystals without moments, the gap's dE/d ln V was on average 1.0 eV from the measured one and its dE/dP 7 meV per GPa, though a soft crystal's error per GPa can be many times that."}, "notes": ["The slopes leave out spin–orbit coupling, which can change them.", "The remaining notes are on the crystal's structure and ground state.", "The gap of a halide in r²SCAN is typically 25 to 35% too narrow, by our tests."], "caution": "Some of these results are doubtful; see the notes after them.", "structure": {"cell": {"a": 7.474, "b": 5.232, "c": 13.978, "beta": 100.27}, "sites": [["Cs", "4g", 0.2624, 0.1041, 0.0908], ["Sb", "4g", 0.2075, 0.4861, 0.8327], ["O", "2e", 0, 0.3649, 0.25], ["F", "4g", 0.082, 0.1849, 0.8595], ["F", "4g", 0.142, 0.3638, 0.4467], ["F", "4g", 0.2909, 0.3417, 0.7237], ["F", "4g", 0.3467, 0.2161, 0.3177], ["F", "4g", 0.4171, 0.3475, 0.9141]], "relaxed_in": "r²SCAN", "starting_structure": "a calculated one from the Materials Project"}, "values": {"gap_slope_with_pressure_meV_per_GPa": 36.8, "gap_slope_with_log_volume_eV": -0.58, "least_direct_gap_slope_with_log_volume_eV": -0.7, "hydrostatic_bulk_modulus_GPa": 15.8}, "ground_state": {"method": "r²SCAN", "program": "dft", "energy_above_hull_meV_per_atom": 0, "band_gap_eV": 5.1, "band_gap_with_spin_orbit_eV": 5.1, "magnetic_order": "none"}, "notes_on_the_results": {"notes": ["With 2% less and more volume (steps of 0.02 in ln V), and the shape and atoms relaxed, the pressure changes by +0.34 and −0.29 GPa, which is a bulk modulus of 15.8 GPa. Each 1% of volume changes a by 0.30%, b by 0.48% and c by 0.23%, and the angles too.", "The r²SCAN gap changes by +12 meV when squeezed and by −11 meV when stretched, so dE/d ln V is −0.58 eV and dE/dP is 36.8 meV per GPa.", "The least direct gap changes by +15 meV when squeezed and by −14 meV when stretched, so its dE/d ln V is −0.70 eV and its dE/dP is 44.6 meV per GPa.", "In this method a strain lowers the structure's energy, so it is mechanically unstable, and these results are for it with its symmetry kept.", "A slope of under 1 eV in the volume is within the method's error, so even its sign is unsure."]}, "run_times": {"this_property": ["r²SCAN relaxation in a fixed cell, 9 runs (30 atoms, 80 k-points): from 22 s (3 steps) to 73 s (5 steps) on 16 vCPUs, summing to 5.3 min.", "r²SCAN single point with band energies, 3 runs (30 atoms, 18 k-points, bands at 35 k-points): 14 to 17 s each on 16 vCPUs (AMD EPYC), summing to 45 s.", "Together these used 97 vCPU-minutes."]}}